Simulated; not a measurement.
{"material": "KNb₀.₂₅Sb₀.₇₅O₃/YGa₀.₂₅Lu₀.₇₅O₃ on LaScO₃(001)", "family": "junctions of perovskite oxides", "design": {"substrate": "LaScO3", "face": "001", "first": "KNb0.25Sb0.75O3", "second": "YGa0.25Lu0.75O3"}, "junction": "KNb₀.₂₅Sb₀.₇₅O₃/YGa₀.₂₅Lu₀.₇₅O₃ on LaScO₃(001)", "structure": "perovskite", "substrate": "LaScO₃", "face": "(001)", "method": {"program": "dft", "version": "0.2.0 for most permittivities and relaxations of superlattices", "settings": "PAW at 520 eV. Each layer is relaxed in r²SCAN as a strained bulk crystal. Its band edges are those of a dielectric-dependent hybrid, which is PBE0 with its share of exact exchange set once to the inverse of the layer's electronic permittivity in r²SCAN. r²SCAN adds the shifts from a finer k-mesh and from spin–orbit coupling. The potentials at the atoms of an r²SCAN superlattice line up the two layers, whose middles are held while the interfaces relax, and the barriers are the mean of its two interfaces'."}, "check_against_measurements": {"summary": "The barrier for holes was compared with five measured junctions (Schafranek et al., 2011; Treske et al., 2015; Baniecki et al., 2017; Kim et al., 2019; Hoffmann et al., 2026), which are too few for a verdict. Two of the five are photoemission values that their authors think 0.3 and 0.4 eV too small, and two more junctions were left out since laboratories disagree. Its mean error was 0.58 eV in a value, more than the measured values' mean size of 0.34 eV, and 0.43 eV in a change between two junctions, which beats predicting no change (0.73 eV) only through one of the five. Two barriers calculated as 1.1 eV were measured as 0.16 and 0.30 eV, and one calculated as −0.54 eV as 0.15 eV. HSE06, which hadn't been chosen beforehand, did better on the same five, with 0.37 eV in a value and 0.16 eV in a change. The barrier for electrons did worse than predicting no change, with a mean error of 1.2 eV on six junctions, whose values were derived from valence offsets and gaps, or from tunnelling fits that their authors call underestimates (Kim et al., 2017 and 2019; Cho et al., 2021). Alloys and the gaps are unchecked.", "properties": {"barrier for holes": {"bar": "missed, with too few cases, an error in a change of 0.43 eV, against a bar of 0.35 and 0.73 for predicting no change, and an error in a value of 0.58 eV, against a bar of 0.17", "least_change_taken_as_resolved": "0.75 eV"}}, "failed": {"barrier for electrons": "an error in a change of 0.83 eV, against a bar of 0.13 and 0.27 for predicting no change"}}, "warnings": "An alloy is one small ordered cell, the interfaces are undoped, and the atoms don't vibrate. Whether a layer could be grown, or would relax its strain, separate or take another structure, is untested. Each bulk layer keeps a centre of inversion, so a ferroelectric is calculated unpolarised. The superlattice's free planes can polarise. In five junctions with a titanate, barring their moves in the plane changed the r²SCAN line-up by up to 0.05 eV. Relaxed in the DFT code's r²SCAN, eleven alloys' lattice constants lay from 0.1% below to 0.8% above the interpolated ones, so an alloy's strains can be out by that much. Two B cations in equal amounts are in rock-salt order, whose gap may be far from a random alloy's. The layers share an AO plane at one interface and a BO₂ plane at the other, and the barriers are the mean of the two. Those planes leave no charge even where the cations' valences differ, so any electron gas is left out.", "definitions": "The barrier for electrons is the second layer's conduction edge less the first's, and that for holes is the first's valence edge less the second's. Of the four methods, the last is the result, and the only one that the check against measurements speaks of. The substrate only sets the lattice in the plane. Strain is positive under tension, against a lattice that in an alloy is interpolated linearly between calculated ones.", "barriers_from_the_first_layer_into_the_second_eV": {"r²SCAN": {"electrons": 3.8, "holes": -0.811}, "HSE06": {"electrons": 3.907, "holes": -0.686}, "dielectric-dependent hybrid": {"electrons": 3.95, "holes": -0.569}, "that hybrid with spin–orbit coupling": {"electrons": 3.943, "holes": -0.756}}, "calculated_alignment": "staggered (type II)", "layers": [{"material": "KNb₀.₂₅Sb₀.₇₅O₃", "is_an_ordered_model_of_an_alloy": true, "strains_along_the_cell_vectors_in_the_plane_percent": [2.05, 2.05], "principal_strains_in_the_plane_percent": [2.05, 2.05], "strain_along_the_growth_percent": -0.8, "mean_bonds_A": {"Nb–O": 2.009, "Sb–O": 2.008}, "mean_B_O_B_angles_degrees": {"in the plane": 180.0, "across the plane": 180.0}, "electronic_permittivity_r2scan": 4.53, "share_of_exact_exchange": 0.221, "orbitals_of_the_edges_r2scan": {"valence": {"O 2p": 1.0}, "conduction": {"O 2s": 0.178, "O 2p": 0.287, "Nb 5s": 0.026, "Nb 4d": 0.008, "Sb 5s": 0.481, "K 4s": 0.013}}, "gap_eV": {"r²SCAN": 1.216, "HSE06": 2.17, "dielectric-dependent hybrid": 2.628, "that hybrid with spin–orbit coupling": 2.636}, "structure_before_relaxing_A": {"symbols": ["O", "O", "O", "O", "O", "O", "O", "O", "O", "O", "O", "O", "Nb", "Sb", "Sb", "Sb", "K", "K", "K", "K"], "cell": [[5.733, 0.0, 0.0], [0.0, 5.733, 0.0], [0.0, 0.0, 7.84899]], "positions": [[1.289925, 1.576575, -0.196226], [4.156425, 1.289925, 0.196226], [1.576575, 4.443075, -0.196226], [4.443075, 4.156425, 0.196226], [0.286648, 0.0, 1.962248], [2.579852, 2.8665, 1.962248], [1.289925, 1.576575, 4.120721], [4.156425, 1.289925, 3.728269], [1.576575, 4.443075, 4.120721], [4.443075, 4.156425, 3.728269], [-0.286648, 0.0, 5.886743], [3.153148, 2.8665, 5.886743], [0.0, 0.0, 0.0], [2.8665, 2.8665, 0.0], [0.0, 0.0, 3.924495], [2.8665, 2.8665, 3.924495], [2.8665, 0.0, 1.962248], [0.0, 2.8665, 1.962248], [2.8665, 0.0, 5.886743], [0.0, 2.8665, 5.886743]]}, "structure_after_relaxing_A": {"symbols": ["O", "O", "O", "O", "O", "O", "O", "O", "O", "O", "O", "O", "Nb", "Sb", "Sb", "Sb", "K", "K", "K", "K"], "cell": [[5.733, 0.0, 0.0], [0.0, 5.733, 0.0], [-3.9e-05, 6e-06, 7.881267]], "positions": [[1.432513, 1.432553, 7.881175], [4.300463, 1.432543, 5.1e-05], [1.432498, 4.300463, 7.881215], [4.300448, 4.300454, 9.2e-05], [0.000148, 3e-05, 1.974271], [2.866262, 2.866463, 1.974283], [1.434112, 1.434017, 3.940765], [4.298936, 1.434126, 3.940567], [1.434025, 4.298881, 3.9407], [4.298849, 4.29899, 3.940502], [5.732813, -2.4e-05, 5.906996], [2.866698, 2.866544, 5.906984], [-0.0, -0.0, 0.0], [2.8665, 2.8665, 0.0], [-2e-05, 3e-06, 3.940633], [2.86648, 2.866503, 3.940633], [2.866438, -7e-06, 1.978154], [-9e-06, 2.866511, 1.978161], [2.866523, 1.3e-05, 5.903113], [-3e-05, 2.866495, 5.903106]]}}, {"material": "YGa₀.₂₅Lu₀.₇₅O₃", "is_an_ordered_model_of_an_alloy": true, "strains_along_the_cell_vectors_in_the_plane_percent": [1.31, 1.31], "principal_strains_in_the_plane_percent": [1.31, 1.31], "strain_along_the_growth_percent": -0.34, "mean_bonds_A": {"Ga–O": 2.053, "Lu–O": 2.205}, "warning": "The spin–orbit shift of a valence edge with Lu 4f in it is r²SCAN's, and is too large. In LaLuO₃ the DFT code gives 0.21 eV in r²SCAN, and 0.04 eV in the hybrid itself.", "mean_B_O_B_angles_degrees": {"in the plane": 139.5, "across the plane": 132.7}, "electronic_permittivity_r2scan": 4.19, "share_of_exact_exchange": 0.239, "orbitals_of_the_edges_r2scan": {"valence": {"O 2p": 0.716, "Lu 5p": 0.007, "Lu 4f": 0.26, "Y 4d": 0.016}, "conduction": {"O 2s": 0.223, "O 2p": 0.065, "Ga 4s": 0.161, "Lu 5s": 0.008, "Lu 6s": 0.124, "Lu 5d": 0.076, "Y 4s": 0.01, "Y 5s": 0.236, "Y 4d": 0.098}}, "gap_eV": {"r²SCAN": 4.206, "HSE06": 5.392, "dielectric-dependent hybrid": 6.009, "that hybrid with spin–orbit coupling": 5.822}, "structure_before_relaxing_A": {"symbols": ["O", "O", "O", "O", "O", "O", "O", "O", "O", "O", "O", "O", "Ga", "Lu", "Lu", "Lu", "Y", "Y", "Y", "Y"], "cell": [[5.733, 0.0, 0.0], [0.0, 5.733, 0.0], [0.0, 0.0, 7.940859]], "positions": [[1.289925, 1.576575, -0.198522], [4.156425, 1.289925, 0.198522], [1.576575, 4.443075, -0.198522], [4.443075, 4.156425, 0.198522], [0.286649, 0.0, 1.985215], [2.579851, 2.8665, 1.985215], [1.289925, 1.576575, 4.168952], [4.156425, 1.289925, 3.771907], [1.576575, 4.443075, 4.168952], [4.443075, 4.156425, 3.771907], [-0.286649, 0.0, 5.955644], [3.153149, 2.8665, 5.955644], [0.0, 0.0, 0.0], [2.8665, 2.8665, 0.0], [0.0, 0.0, 3.970429], [2.8665, 2.8665, 3.970429], [2.8665, 0.0, 1.985215], [0.0, 2.8665, 1.985215], [2.8665, 0.0, 5.955644], [0.0, 2.8665, 5.955644]]}, "structure_after_relaxing_A": {"symbols": ["O", "O", "O", "O", "O", "O", "O", "O", "O", "O", "O", "O", "Ga", "Lu", "Lu", "Lu", "Y", "Y", "Y", "Y"], "cell": [[5.733, 0.0, 0.0], [0.0, 5.733, 0.0], [0.036714, -0.16999, 7.9757]], "positions": [[1.06111, 1.551504, 7.509161], [4.06184, 1.045105, 0.501422], [1.707874, 4.517904, 7.474277], [4.708604, 4.011506, 0.466539], [0.773226, 0.321897, 1.890437], [2.07294, 3.228289, 1.988612], [1.082576, 1.717162, 4.623932], [3.93131, 0.964613, 3.376381], [1.838404, 4.598397, 4.599319], [4.687138, 3.845848, 3.351768], [4.996488, -0.491887, 6.085262], [3.696774, 2.334721, 5.987088], [0.0, -0.0, -0.0], [2.8665, 2.8665, -0.0], [0.018357, -0.084995, 3.98785], [2.884857, 2.781505, 3.98785], [2.959082, -0.334936, 1.922007], [-0.046433, 2.497469, 1.875006], [2.810632, 0.164946, 6.053692], [0.083147, 3.065541, 6.100694]]}}], "superlattice": {"thicknesses_A": {"KNb₀.₂₅Sb₀.₇₅O₃": 21.7, "YGa₀.₂₅Lu₀.₇₅O₃": 25.9}, "atoms_held": [1, 3, 6, 8, 11, 14, 17, 20, 23, 26, 29, 31, 34, 36, 39, 42, 45, 48, 51, 53, 56, 59, 63, 66, 70, 73, 76, 79, 82, 85, 89, 92, 95, 98, 102, 105, 108, 111, 115, 118], "structure_before_relaxing_A": {"symbols": ["O", "O", "O", "O", "O", "O", "O", "O", "O", "O", "O", "O", "O", "O", "O", "O", "O", "O", "O", "O", "O", "O", "O", "O", "O", "O", "O", "O", "O", "O", "O", "O", "O", "Nb", "Nb", "Nb", "Sb", "Sb", "Sb", "Sb", "Sb", "Sb", "Sb", "Sb", "K", "K", "K", "K", "K", "K", "K", "K", "K", "K", "K", "O", "O", "O", "O", "O", "O", "O", "O", "O", "O", "O", "O", "O", "O", "O", "O", "O", "O", "O", "O", "O", "O", "O", "O", "O", "O", "O", "O", "O", "O", "O", "O", "O", "O", "O", "O", "O", "O", "O", "Ga", "Ga", "Ga", "Lu", "Lu", "Lu", "Lu", "Lu", "Lu", "Lu", "Lu", "Lu", "Lu", "Y", "Y", "Y", "Y", "Y", "Y", "Y", "Y", "Y", "Y", "Y", "Y", "Y"], "cell": [[5.733, 0.0, 0.0], [0.0, 5.733, 0.0], [0.119213, -0.552451, 47.594509]], "positions": [[1.551765, 0.880096, 47.594417], [1.432513, 1.432553, 7.881175], [1.432474, 1.432559, 15.762442], [4.300424, 1.432549, 7.881318], [4.300385, 1.432555, 15.762585], [1.55175, 3.748006, 47.594457], [1.432498, 4.300463, 7.881215], [1.432459, 4.300469, 15.762482], [4.300409, 4.30046, 7.881359], [4.30037, 4.300466, 15.762626], [5.733148, 3e-05, 1.974271], [5.733109, 3.6e-05, 9.855538], [5.73307, 4.2e-05, 17.736805], [2.866262, 2.866463, 1.974283], [2.866223, 2.866469, 9.85555], [2.866184, 2.866475, 17.736817], [1.434112, 1.434017, 3.940765], [1.434073, 1.434023, 11.822032], [1.434034, 1.434029, 19.703299], [4.298936, 1.434126, 3.940567], [4.298897, 1.434132, 11.821834], [4.298858, 1.434138, 19.703101], [1.434025, 4.298881, 3.9407], [1.433986, 4.298887, 11.821967], [1.433947, 4.298893, 19.703234], [4.298849, 4.29899, 3.940502], [4.29881, 4.298996, 11.821769], [4.298771, 4.299002, 19.703036], [5.732813, -2.4e-05, 5.906996], [5.732774, -1.8e-05, 13.788263], [2.866698, 2.866544, 5.906984], [2.866659, 2.86655, 13.788251], [2.86662, 2.866556, 21.669518], [0.0, -0.0, 0.0], [5.732961, 6e-06, 7.881267], [5.732922, 1.2e-05, 15.762534], [2.866461, 2.866506, 7.881267], [2.866422, 2.866512, 15.762534], [5.73298, 3e-06, 3.940633], [5.732941, 9e-06, 11.8219], [5.732902, 1.5e-05, 19.703167], [2.86648, 2.866503, 3.940633], [2.866441, 2.866509, 11.8219], [2.866402, 2.866515, 19.703167], [2.866438, -7e-06, 1.978154], [2.866399, -1e-06, 9.859421], [2.86636, 5e-06, 17.740688], [5.732991, 2.866511, 1.978161], [5.732952, 2.866517, 9.859428], [5.732913, 2.866523, 17.740695], [2.866523, 1.3e-05, 5.903113], [2.866484, 1.9e-05, 13.78438], [5.73297, 2.866495, 5.903106], [5.732931, 2.866501, 13.784373], [5.732892, 2.866507, 21.66564], [1.033467, 1.679013, 23.20087], [1.070181, 1.509023, 31.17657], [1.106895, 1.339033, 39.15227], [4.070911, 1.002624, 24.168831], [4.107625, 0.832634, 32.144531], [4.144339, 0.662644, 40.120231], [4.06184, 1.045105, 0.501422], [1.680231, 4.645413, 23.165986], [1.716945, 4.475423, 31.141686], [1.753659, 4.305433, 39.117386], [4.717675, 3.969025, 24.133948], [4.754389, 3.799035, 32.109648], [4.791103, 3.629045, 40.085348], [4.708604, 4.011506, 0.466539], [0.782297, 0.279416, 25.557846], [0.819011, 0.109426, 33.533546], [0.855725, -0.060564, 41.509246], [2.082011, 3.185808, 25.656021], [2.118725, 3.015818, 33.631721], [2.155439, 2.845828, 41.607421], [1.091647, 1.674681, 28.291341], [1.128361, 1.504691, 36.267041], [1.165075, 1.334701, 44.242741], [3.940381, 0.922132, 27.04379], [3.977095, 0.752142, 35.01949], [4.013809, 0.582152, 42.99519], [1.847475, 4.555916, 28.266728], [1.884189, 4.385926, 36.242428], [1.920903, 4.215936, 44.218128], [4.696209, 3.803367, 27.019177], [4.732923, 3.633377, 34.994877], [4.769637, 3.463387, 42.970577], [4.968845, 5.368622, 21.776971], [5.005559, 5.198632, 29.752671], [5.042273, 5.028642, 37.728371], [5.078987, 4.858652, 45.704071], [3.705845, 2.29224, 29.654497], [3.742559, 2.12225, 37.630197], [3.779273, 1.95226, 45.605897], [5.742071, -0.042481, 23.667409], [5.778785, -0.212471, 31.643109], [5.815499, -0.382461, 39.618809], [2.875571, 2.824019, 23.667409], [2.912285, 2.654029, 31.643109], [2.948999, 2.484039, 39.618809], [2.8665, 2.8665, 0.0], [5.760428, -0.127476, 27.655259], [5.797142, -0.297466, 35.630959], [5.833856, -0.467456, 43.606659], [2.893928, 2.739024, 27.655259], [2.930642, 2.569034, 35.630959], [2.967356, 2.399044, 43.606659], [2.968153, 5.355583, 25.589416], [3.004867, 5.185593, 33.565116], [3.041581, 5.015603, 41.540816], [5.695638, 2.454988, 25.542415], [5.732352, 2.284998, 33.518115], [5.769066, 2.115008, 41.493815], [2.782989, 0.292455, 21.745401], [2.819703, 0.122465, 29.721101], [2.856417, -0.047525, 37.696801], [2.893131, -0.217515, 45.672501], [0.092218, 3.02306, 29.768103], [0.128932, 2.85307, 37.743803], [0.165646, 2.68308, 45.719503]]}, "structure_after_relaxing_A": {"symbols": ["O", "O", "O", "O", "O", "O", "O", "O", "O", "O", "O", "O", "O", "O", "O", "O", "O", "O", "O", "O", "O", "O", "O", "O", "O", "O", "O", "O", "O", "O", "O", "O", "O", "Nb", "Nb", "Nb", "Sb", "Sb", "Sb", "Sb", "Sb", "Sb", "Sb", "Sb", "K", "K", "K", "K", "K", "K", "K", "K", "K", "K", "K", "O", "O", "O", "O", "O", "O", "O", "O", "O", "O", "O", "O", "O", "O", "O", "O", "O", "O", "O", "O", "O", "O", "O", "O", "O", "O", "O", "O", "O", "O", "O", "O", "O", "O", "O", "O", "O", "O", "O", "Ga", "Ga", "Ga", "Lu", "Lu", "Lu", "Lu", "Lu", "Lu", "Lu", "Lu", "Lu", "Lu", "Y", "Y", "Y", "Y", "Y", "Y", "Y", "Y", "Y", "Y", "Y", "Y", "Y"], "cell": [[5.733, 0.0, 0.0], [0.0, 5.733, 0.0], [0.119213, -0.552451, 47.594509]], "positions": [[1.208906, 0.982685, 47.084593], [1.432513, 1.432553, 7.881175], [1.42083, 1.420154, 15.725983], [4.300424, 1.432549, 7.881318], [4.284471, 1.42358, 15.806469], [1.690968, 4.019988, 46.912952], [1.432498, 4.300463, 7.881215], [1.417099, 4.287311, 15.721193], [4.300409, 4.30046, 7.881359], [4.287101, 4.285185, 15.802603], [5.846944, 0.005725, 1.942883], [5.733109, 3.6e-05, 9.855538], [5.854251, -0.020416, 17.747062], [2.761798, 2.886225, 2.071858], [2.866223, 2.866469, 9.85555], [2.650646, 2.862105, 17.728199], [1.424256, 1.408905, 4.026575], [1.434073, 1.434023, 11.822032], [1.42952, 1.39026, 19.957192], [4.30353, 1.412796, 3.939181], [4.298897, 1.434132, 11.821834], [4.18283, 1.311017, 19.496356], [1.410054, 4.29732, 4.032534], [1.433986, 4.298887, 11.821967], [1.604017, 4.44437, 19.982248], [4.30547, 4.304267, 3.944392], [4.29881, 4.298996, 11.821769], [4.378906, 4.196636, 19.474985], [5.708983, -0.001334, 5.937231], [5.732774, -1.8e-05, 13.788263], [2.897116, 2.861866, 5.919532], [2.866659, 2.86655, 13.788251], [3.172199, 2.652203, 21.534652], [-0.158472, 0.002615, -0.041298], [5.732961, 6e-06, 7.881267], [5.75207, -0.018415, 15.763507], [2.866461, 2.866506, 7.881267], [2.859847, 2.852185, 15.748614], [5.734265, -0.011194, 3.955992], [5.732941, 9e-06, 11.8219], [5.674242, -0.014153, 19.72861], [2.852799, 2.859343, 3.974187], [2.866441, 2.866509, 11.8219], [2.909731, 2.883588, 19.660329], [2.823118, -0.019434, 2.118466], [2.866399, -1e-06, 9.859421], [2.838595, -0.027058, 17.695007], [5.737429, 2.817461, 2.10055], [5.732952, 2.866517, 9.859428], [5.724774, 2.816908, 17.695591], [2.869986, -0.004093, 5.924132], [2.866484, 1.9e-05, 13.78438], [5.725463, 2.860793, 5.922874], [5.732931, 2.866501, 13.784373], [5.782544, 2.978023, 21.74361], [1.383881, 1.48097, 23.292353], [1.070181, 1.509023, 31.17657], [1.076651, 1.362687, 39.151332], [4.27129, 1.108098, 23.966143], [4.107625, 0.832634, 32.144531], [4.098663, 0.657688, 40.049718], [3.980659, 0.966996, 0.064797], [1.90211, 4.732652, 23.237366], [1.716945, 4.475423, 31.141686], [1.726257, 4.311695, 39.11212], [4.783142, 4.122734, 24.209541], [4.754389, 3.799035, 32.109648], [4.742383, 3.659957, 40.158522], [4.780612, 3.967033, 0.040406], [0.845365, 0.305976, 25.616222], [0.819011, 0.109426, 33.533546], [0.844304, -0.053318, 41.436022], [2.183787, 3.249113, 25.646301], [2.118725, 3.015818, 33.631721], [2.175298, 2.823968, 41.581515], [1.251849, 1.599638, 28.340021], [1.128361, 1.504691, 36.267041], [1.304661, 1.269342, 44.270205], [4.053497, 0.964774, 26.873794], [3.977095, 0.752142, 35.01949], [4.147602, 0.639025, 42.836483], [1.875978, 4.508355, 28.319981], [1.884189, 4.385926, 36.242428], [2.152099, 4.362718, 43.91663], [4.931121, 3.672227, 27.218491], [4.732923, 3.633377, 34.994877], [5.033508, 3.295419, 43.207677], [5.206235, 5.685399, 21.614103], [5.016972, 5.218264, 29.754085], [5.042273, 5.028642, 37.728371], [5.159309, 4.936407, 45.558578], [3.753693, 2.27526, 29.65747], [3.742559, 2.12225, 37.630197], [3.730481, 1.976141, 45.551635], [5.938187, -0.040236, 23.746031], [5.778785, -0.212471, 31.643109], [5.774336, -0.368942, 39.579183], [2.94326, 2.882332, 23.673345], [2.912285, 2.654029, 31.643109], [2.936636, 2.496591, 39.595834], [2.875081, 2.941215, -0.017343], [5.809788, -0.11805, 27.678922], [5.797142, -0.297466, 35.630959], [5.895027, -0.474754, 43.507398], [2.980236, 2.761538, 27.663926], [2.930642, 2.569034, 35.630959], [3.022717, 2.409729, 43.54907], [3.005873, 5.488284, 25.39987], [3.004867, 5.185593, 33.565116], [2.9699, 5.052228, 41.507758], [5.764263, 2.487663, 25.567025], [5.732352, 2.284998, 33.518115], [5.760016, 2.094708, 41.463898], [2.81294, 0.332135, 21.761902], [2.799263, 0.136908, 29.749142], [2.856417, -0.047525, 37.696801], [2.836308, -0.156249, 45.611139], [0.130396, 3.040195, 29.701087], [0.128932, 2.85307, 37.743803], [0.093881, 2.645884, 45.574836]]}}, "run_times": ["r²SCAN relaxation of a strained layer in the DFT code, 4 runs (20 atoms): 48 to 137 s each on 16 vCPUs (Intel Xeon).", "r²SCAN bands and permittivity of a strained layer in the DFT code, 2 runs (20 atoms): 144 to 232 s each on 16 vCPUs (Intel Xeon).", "r²SCAN, HSE06, dielectric-dependent hybrid and spin–orbit levels of a strained layer in the DFT code, 2 runs (20 atoms): 145 to 197 s each on 16 vCPUs (AMD EPYC).", "r²SCAN relaxation of the superlattice (120 atoms): 293 s on 16 vCPUs (AMD EPYC)."]}